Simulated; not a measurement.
{"formula": "PrRu2Ge2", "space_group": "I4/mmm", "property": "electric field gradients and quadrupole couplings", "method": {"name": "r²SCAN", "program": "our DFT code", "known_error": "In our tests on 74 crystals, 83 quadrupole couplings of various elements lay typically 10% from the measured ones, and within 25% four times in five, though small ones can be far off."}, "notes": ["The gradients are for atoms at rest. Vzz is the tensor's principal value of largest size. A coupling is the size of eQVzz/h, for the isotope's tabulated quadrupole moment Q (Stone, IAEA, INDC(NDS)-0833, 2021).", "In our tests on five metals of lanthanides with 4f in the core, each relaxed in both codes, our DFT code's and VASP's gradients at atoms other than the lanthanide and Pt differed by up to a quarter, and small ones and their asymmetries by more.", "Any hyperfine field from the 4f moments of Pr is left out.", "The remaining notes are on the crystal's structure and ground state.", "Pr is calculated as trivalent, with its 4f electrons held in the core, so their moment and levels are left out. Its PAW file is pslibrary's, regenerated with an added f projector that was set by agreement with VASP."], "caution": "Some of these results are doubtful; see the notes after them.", "values": {"sites": {"Pr": {"Vzz_1e21_V_per_m2": null}, "Ru": {"Vzz_1e21_V_per_m2": 4.18, "asymmetry": 0.0, "isotope": "101Ru", "quadrupole_coupling_size_MHz": 46.5, "highest_NQR_line_MHz": 14.0}, "Ge": {"Vzz_1e21_V_per_m2": 8.3, "asymmetry": 0.0, "Vzz_axis": "along c (towards a neighbouring Ge)", "isotope": "73Ge", "quadrupole_coupling_size_MHz": 39.3, "highest_NQR_line_MHz": 6.55}}}, "structure": {"cell": {"a": 4.285, "c": 10.066}, "sites": [["Pr", "2a", 0, 0, 0], ["Ru", "4d", 0, 0.5, 0.25], ["Ge", "4e", 0, 0, 0.3648]], "relaxed_in": "r²SCAN", "starting_structure": "a calculated one from the Materials Project"}, "ground_state": {"method": "r²SCAN", "program": "our DFT code", "energy_above_hull_meV_per_atom": 0, "magnetic_order_without_4f_moments": "none"}, "notes_on_the_results": {"notes": ["In 10²¹ V/m², Vzz comes out as −17.1 (asymmetry 0.00) at Pr. That isn't given as a value, since the 4f electrons are frozen as a round shell, which leaves out their own gradient.", "By Löwdin's projections, Ge's p orbital along the axis of Vzz holds 0.90 electrons, and the two across it 1.00 each on average. These counts move charge from anions to cations, so they compare only between sites with like neighbours, and to about 0.03 electron. In our tests an imbalance of under 0.2 electron followed the gradient poorly.", "At Ru, a coarser mesh of k-points may change the gradient by up to a quarter, or by 0.04 × 10²¹ V/m² where it is small."]}, "run_times": {"this_property": ["Our DFT code, r²SCAN single point with electric field gradients, 2 runs (5 atoms): 16 s (2,025 k-points) and 33 s (4,608 k-points) on 4 vCPUs (AMD EPYC).", "Our DFT code, r²SCAN single point (5 atoms, 972 k-points): 13 s on 4 vCPUs (AMD EPYC).", "Together these used 4.1 vCPU-minutes."]}}